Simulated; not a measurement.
{"formula": "Sr7GeN6", "space_group": "Pbcn", "property": "point defect", "of": {"defect": "interstitial N"}, "method": {"name": "HSE06 supercell at one k-point, with the atoms held where r²SCAN left them after a search in PBEsol, and corrected for its size", "program": "VASP 6.6.1, with our DFT code for the band gap and the permittivities, and pydefect 0.10.1 for the correction"}, "notes": ["Charges from +3 to −3 were calculated, in a supercell of 112 atoms whose images lie 13.1 Å apart. There, at one mean-value k-point, away from Γ, VASP relaxed 25 defect structures with PBEsol, and then, with r²SCAN, the best at each charge that the defect held. A relaxation stops, often at its first step in the second functional, once it is predicted to gain under 4 meV more in the first or 8 meV in the second, and that gain is counted. One that runs out of steps may have up to 50 meV left. The size correction (after Kumagai and Oba) uses a static permittivity of 17 to 20 by axis.", "VASP then ran HSE06 on six of the defect's structures and on the perfect cell, with the atoms held. Those are the states that were stable in r²SCAN or might become so, and the hybrid hasn't tested any other charge. The valence-band top is the perfect cell's highest level, moved by r²SCAN's step from its k-point to the true top, and the gap of 2.2 eV is HSE06's by our DFT code.", "Each charge's spin was chosen at a k-point that splits degenerate levels, and in PBEsol unless another came close there, so a higher one may be the true one. Only its likeliest places were calculated, so a lower one may have been missed. Only the nearest neighbours are listed, so longer bonds may be left out.", "The remaining notes are on the crystal's structure and ground state.", "The gap in r²SCAN is typically 20 to 30% too narrow, by our tests."], "caution": "Some of these results are doubtful; see the notes after them.", "structure": {"cell": {"a": 11.555, "b": 6.565, "c": 13.832}, "sites": [["Sr", "4c", 0, 0.0624, 0.25], ["Sr", "8d", 0.0383, 0.2367, 0.5211], ["Sr", "8d", 0.205, 0.3914, 0.1228], ["Sr", "8d", 0.2253, 0.3555, 0.8741], ["Ge", "4c", 0, 0.5725, 0.25], ["N", "8d", 0.0448, 0.4043, 0.3559], ["N", "8d", 0.1264, 0.2572, 0.7091], ["N", "8d", 0.1661, 0.0945, 0.9975]], "relaxed_in": "r²SCAN", "starting_structure": "a measured one from the Crystallography Open Database"}, "values": {"host_band_gap_eV": 2.15, "stable_charges": [3, 1, 0], "further_charges_may_be_stable": true, "transition_levels": [{"charges": "+3/+1", "above_valence_band_eV": 0.13, "below_conduction_band_eV": 2.02}, {"charges": "+1/0", "above_valence_band_eV": 1.35, "below_conduction_band_eV": 0.8}]}, "ground_state": {"method": "r²SCAN", "program": "our DFT code", "energy_above_hull_meV_per_atom": 0, "magnetic_order": "none"}, "notes_on_the_results": {"notes": ["As the Fermi level rises through the gap, the defect's charge goes from +3 to +1, then 0. (+3/+1) lies 0.13 eV above the valence-band top and 2.02 eV below the conduction-band bottom. It takes more than one electron at once (negative U), and there the charge +2 lies 0.96 eV higher. (+1/0) lies 1.35 eV above the valence-band top and 0.80 eV below the conduction-band bottom. No negative state was found to be stable in the gap (though the crossing (0/−1) lies only 0.09 eV inside the conduction band).", "Counting from the valence-band top, the study from r²SCAN's energies, in the same gap, has (+3/+1) at 0.07 eV; (+1/0) at 1.37 eV.", "At a charge of 0, with one unpaired electron and 86% of the atoms' spin on two N, it has 1 N at 1.37 Å. At a charge of +1, with two unpaired electrons and 85% of the atoms' spin on two N, it has 1 N at 1.30 Å. At a charge of +3, it has 2 N at 1.34 Å, and one N atom has moved 1.1 Å towards it.", "At a charge of +1, HSE06 leaves a force of 1.6 eV/Å, net of any in the perfect cell, on an atom, so that state might gain up to some tenths of an eV by relaxing.", "That near the valence-band top, and at so high a charge, (+3/+1) may not lie in the gap at all, given the error of the correction for the cell's size. The search stops at a charge of +3, though the defect has more electrons to lose. So a level may be missing where the Fermi level is low.", "In the study in r²SCAN, the last hole at a charge of +3 is bound hardly more deeply, if at all, than one that traps itself in the perfect crystal, which gains perhaps 0.23 eV with its self-interaction avoided. So it may belong or pass to the host, and that charge may not be stable."], "on_the_method": {"known_error": "This sort of defect wasn't checked systematically, but donors' levels deeper than 0.1 eV were 0.3 eV from measured ones on average, and anion vacancies' 0.5 eV."}}, "run_times": {"this_property": ["Our DFT code, r²SCAN single point (56 atoms, 8 k-points): 30 s on 4 vCPUs (AMD EPYC).", "Our DFT code, HSE06 single point with band energies (56 atoms, 6 k-points, bands at 1 k-point): 3.9 min on 32 vCPUs (AMD EPYC).", "Our DFT code, r²SCAN single point with band energies (56 atoms, 45 k-points, bands at 4 k-points): 21 s on 16 vCPUs (AMD EPYC).", "Our DFT code, r²SCAN DFPT Γ-point phonons, permittivity and Born charges with their ground state (56 atoms, 16 k-points, further k-points of its own for the field's response): 6.5 min on 16 vCPUs (AMD EPYC).", "pydefect, finite-size charge corrections, 39 runs: 2 to 8 s each on 4 vCPUs (AMD EPYC), summing to 1.7 min.", "Its runs, timed or not, include those on the perfect crystal, and the semilocal search for the defect's structures."]}}